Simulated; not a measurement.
{"title": "Na dissolved in Al₃Sc", "series": ["Guests in Al₃Sc, on the Al site", "Guests in Al₃Sc, on the Sc site", "Na in intermetallic compounds, on a host atom's site"], "method": "Plane-wave PAW DFT in our DFT code, in a neutral periodic cell of the ideal crystal, of fixed size, at 0 K, with no zero-point energy or spin–orbit coupling. The learned potential PET-OMat-S 1.0 proposed starting structures, and gives none of the values. r²SCAN relaxed them with quicker settings: a 2×2×2 k-mesh, a smearing of 0.2 eV, coarser grids, larger cores for a host's late metals, and plane waves that fade out around 390 eV. r²SCAN's energies are single points at those structures, on a 6×6×6 mesh (interpolated from a coarser one) with that cutoff at 390 eV and a search for lower electronic and magnetic states, and are extrapolated from a smearing of 0.1 eV to none. PBEsol, RPBE and optB86b-vdW gave single points on the coarse mesh, with spin only where r²SCAN has moments and with those structures stretched to each one's own lattice, and take r²SCAN's correction for the mesh.", "definitions": "A solution energy is that of putting one guest atom in the crystal, and is positive where that costs energy. The guest comes from body-centred cubic Na. A removed host atom goes to a reservoir at either of two limits. Each is where the host meets that pure element (face-centred cubic Al; hexagonal close-packed Sc) or, if that comes first, where the other element's vacancies cost nothing. Each method has its own limits, which are named as in r²SCAN. These are outer bounds, which ignore antisites, the host's other compounds and any that the guest would form. A relaxation volume is by how much the defect would swell a free crystal, from the cell's pressure. The strain energy is roughly what that swelling would take off the solution energy, and hasn't been taken off. A route's highest saddle includes the making of any vacancy, and so is its activation energy in equilibrium, along its easiest direction. Routes and sites that aren't listed aren't compared, and may be lower.", "known_errors": "These solution energies haven't been checked against measurements. In compounds, activation energies were on average 51% off the measured ones, and 9 of 10 were too high. That misses our mark for the values. In tests, a final mesh 1.6 times as dense moved 9 solution energies by 0.03 eV on average (0.9% of their size, and 0.06 eV at most). Cells of twice the size moved 15 solution energies by 0.05 eV on average (1.4% of their size, and 0.19 eV at most). VASP in our DFT code's place moved 9 solution energies by 0.01 eV on average (0.3% of their size, and 0.03 eV at most).", "host": {"name": "Al₃Sc", "structure": "Cu₃Au type", "space_group": "Pm-3m (221)", "r²SCAN lattice constants, Å": [4.087, 4.087, 4.087], "r²SCAN bulk modulus, GPa": 94, "supercell": "108 sites, at least 12.26 Å from their images", "formation energy, eV per atom": {"r²SCAN": -0.49, "PBEsol": -0.47, "RPBE": -0.44, "optB86b-vdW": -0.48}, "r²SCAN mean Bader charges, e": {"Al": -0.42, "Sc": 1.25}, "r²SCAN chemical potentials, in eV from the pure elements'": {"Al-rich": {"Al": 0.0, "Sc": -1.97}, "Sc-rich": {"Al": -0.66, "Sc": 0.0}}}, "sites": {"on the Al site": {"solution energy, eV": {"against pure Al": {"r²SCAN": 1.74, "PBEsol": 1.77, "RPBE": 1.7, "optB86b-vdW": 1.64}, "Al-rich": {"r²SCAN": 1.74, "PBEsol": 1.77, "RPBE": 1.7, "optB86b-vdW": 1.64}, "Sc-rich": {"r²SCAN": 1.08, "PBEsol": 1.13, "RPBE": 1.11, "optB86b-vdW": 1.0}}, "agreement": "r²SCAN, PBEsol, RPBE and optB86b-vdW put its value against pure Al from 1.64 to 1.77 eV, a spread of 7% of r²SCAN's value.", "in r²SCAN": {"guest's nearest atoms' distances, Å": {"Al": [2.93, 2.93, 2.93, 2.93, 2.93, 2.93, 2.93, 2.93], "Sc": [2.96, 2.96, 2.96, 2.96]}, "guest's Bader charge, e": 0.7, "guest's Bader volume, Å³": 7.6, "guest's moment, μB": 0.0, "relaxation volume, Å³": 10.1, "those distances in the perfect crystal, Å": {"Al": [2.89, 2.89, 2.89, 2.89, 2.89, 2.89, 2.89, 2.89], "Sc": [2.89, 2.89, 2.89, 2.89]}, "guest's distance from the site, Å": 0.0, "largest move of a host atom, Å": 0.07, "strain energy of the fixed cell, eV": 0.02, "atoms around the guest (x y z from it, Å)": "Al 0.00 -2.08 2.06; Al -2.08 0.00 2.06; Al 2.08 0.00 2.06; Al 0.00 2.08 2.06; Al -2.08 0.00 -2.06; Al 0.00 -2.08 -2.06; Al 2.08 0.00 -2.06; Al 0.00 2.08 -2.06; Sc -2.09 -2.09 0.00; Sc 2.09 -2.09 0.00; Sc -2.09 2.09 0.00; Sc 2.09 2.09 0.00"}}, "on the Sc site": {"solution energy, eV": {"against pure Sc": {"r²SCAN": 2.6, "PBEsol": 2.61, "RPBE": 2.47, "optB86b-vdW": 2.48}, "Al-rich": {"r²SCAN": 0.63, "PBEsol": 0.72, "RPBE": 0.72, "optB86b-vdW": 0.56}, "Sc-rich": {"r²SCAN": 2.6, "PBEsol": 2.61, "RPBE": 2.47, "optB86b-vdW": 2.48}}, "agreement": "r²SCAN, PBEsol, RPBE and optB86b-vdW put its value against pure Sc from 2.47 to 2.61 eV, a spread of 5% of r²SCAN's value.", "in r²SCAN": {"guest's nearest atoms' distances, Å": {"Al": [2.9, 2.9, 2.9, 2.9, 2.9, 2.9, 2.9, 2.9, 2.9, 2.9, 2.9, 2.9]}, "guest's Bader charge, e": 0.76, "guest's Bader volume, Å³": 7.3, "guest's moment, μB": 0.0, "relaxation volume, Å³": 4.2, "those distances in the perfect crystal, Å": {"Al": [2.89, 2.89, 2.89, 2.89, 2.89, 2.89, 2.89, 2.89, 2.89, 2.89, 2.89, 2.89]}, "guest's distance from the site, Å": 0.0, "largest move of a host atom, Å": 0.01, "strain energy of the fixed cell, eV": 0.0, "atoms around the guest (x y z from it, Å)": "Al 0.00 2.05 2.05; Al 2.05 0.00 2.05; Al -2.05 0.00 2.05; Al -2.05 0.00 -2.05; Al -2.05 2.05 0.00; Al 2.05 2.05 0.00; Al -2.05 -2.05 0.00; Al 0.00 2.05 -2.05; Al 2.05 0.00 -2.05; Al 2.05 -2.05 0.00; Al 0.00 -2.05 -2.05; Al 0.00 -2.05 2.05"}}}, "compared": {"Al-rich": {"lowest of these sites": {"r²SCAN": "Sc site", "PBEsol": "Sc site", "RPBE": "Sc site", "optB86b-vdW": "Sc site"}, "each route's highest saddle over the guest on its lowest site, eV": {"by Al vacancies": {"r²SCAN": 3.69, "PBEsol": 3.61, "RPBE": 3.25, "optB86b-vdW": 3.49}}}, "Sc-rich": {"lowest of these sites": {"r²SCAN": "Al site", "PBEsol": "Al site", "RPBE": "Al site", "optB86b-vdW": "Al site"}, "each route's highest saddle over the guest on its lowest site, eV": {"by Al vacancies": {"r²SCAN": 1.93, "PBEsol": 1.93, "RPBE": 1.7, "optB86b-vdW": 1.77}}}}, "run_times": ["r²SCAN relaxation of the perfect supercell, in our DFT code (108 atoms): 33 s on 16 vCPUs (AMD EPYC).", "r²SCAN single points at the full cutoff, on the fine mesh with a search for lower electronic states, and on the coarse mesh, in our DFT code, 3 runs (108 atoms): 280 to 453 s each on 16 vCPUs (AMD EPYC).", "single points in PBEsol, RPBE, optB86b-vdW, in our DFT code, 3 runs (108 atoms): 71 to 81 s each on 8 vCPUs (AMD EPYC).", "relaxations of a reference crystal or molecule in each functional, in our DFT code, 8 runs (1 to 4 atoms): 5 to 22 s each on 8 vCPUs (AMD EPYC, Intel Xeon).", "a search for single sites' forms with the learned potential PET-OMat-S 1.0, which only proposes structures, 2 runs (108 atoms): 25 to 31 s each on 4 vCPUs (AMD EPYC).", "r²SCAN relaxations of one site, in our DFT code, 2 runs (108 atoms): 34 to 36 s each on 8 vCPUs (AMD EPYC)."]}